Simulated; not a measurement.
{"formula": "ZrTa3Ru4", "space_group": "Pmmm", "property": "orbital make-up of the electronic states", "method": {"name": "r²SCAN, with Löwdin's projections of the states", "program": "our DFT code", "known_error": "In our tests on 61 crystals, our DFT code and VASP agreed within 0.05 eV on a centre and 1 point on a share nine times in ten, but another choice of orbitals often changes a share by 10 to 60% of itself, and typically moves a centre by 0.1 eV, or by 0.3 for an early metal's d and 0.7 for a metal's p."}, "notes": ["Our DFT code projects the states on free atoms' orbitals, made orthogonal by Löwdin's method, and our own script averages over energy, so counts and shares are approximate.", "A shell's centre is the mean energy of the middle 80% of its filled states, over all its element's atoms, and its marks are the means around their 10% and 90% points. Its count includes its share of the bonds, so a formally empty shell has one too.", "Energies are from the Fermi level, and states are counted down to −12 eV, or −17 for Zr 4d and Ta 5d. A shell may have gaps between its marks, so its centre is a mean and needn't be a level. Weight in a distant band can pull a mark far out, and the centre too.", "Densities of states are of both spins, and are converged to about 5%, except beside narrow peaks and in dips. Those at the Fermi level are averaged over about 0.1 eV, so beside a steep edge they take in its tail.", "The rest of the states lies in shells that aren't named, such as most elements' outer s, or in no orbital, as between the atoms. Most metals' empty p shells aren't projected on, so their neighbours' counts and shares take in part of that weight.", "These states are calculated without spin–orbit coupling, which would split Ta 5d.", "The remaining notes are on the crystal's structure and ground state.", "The magnetic orders were compared without spin–orbit coupling, which is strong on Ru, and can change which is lowest."], "caution": "The crystal's structure or ground state is in some doubt; see the notes after the results.", "structure": {"cell": {"a": 3.115, "b": 4.541, "c": 9.13}, "sites": [["Zr", "1a", 0, 0, 0], ["Ta", "1c", 0, 0, 0.5], ["Ta", "2r", 0, 0.5, 0.2485], ["Ru", "1f", 0.5, 0.5, 0], ["Ru", "1h", 0.5, 0.5, 0.5], ["Ru", "2s", 0.5, 0, 0.2657]], "relaxed_in": "r²SCAN", "starting_structure": "a calculated one from the Alexandria database"}, "values": {"filled_shells": {"Zr 4d": {"electrons_per_atom": 3.0, "centre_eV": -3.29, "lower_mark_eV": -5.2, "upper_mark_eV": -0.8}, "Ta 5d": {"electrons_per_atom": 3.7, "centre_eV": -3.63, "lower_mark_eV": -5.6, "upper_mark_eV": -1.0}, "Ru 4d": {"electrons_per_atom": 7.3, "centre_eV": -3.51, "lower_mark_eV": -5.3, "upper_mark_eV": -1.7}}, "states_at_the_fermi_level_per_eV_per_atom": 0.76, "mean_states_per_eV_per_atom_in_ranges_from_the_fermi_level": {"−1.5 to 0 eV": 0.37, "−0.3 to 0 eV": 0.67, "0 to 0.3 eV": 1.06, "0 to 1.5 eV": 1.35}, "shares_at_the_fermi_level_percent": {"Ru 4d": 43, "Ta 5d": 39, "Zr 4d": 10, "the rest": 8}, "states_at_the_fermi_level_per_eV_per_atom_of_its_element": {"Zr 4d": 0.59, "Ta 5d": 0.78, "Ru 4d": 0.65}}, "ground_state": {"method": "r²SCAN", "program": "our DFT code", "energy_above_hull_meV_per_atom": 76, "magnetic_order": "ferromagnetic", "kind_of_order_is_decided_in_this_method": false}, "notes_on_the_results": {"notes": ["Within 1.5 eV of the Fermi level the density of states, per eV and atom and averaged over about 0.1 eV, is highest (1.49) at +0.85 eV. Within 1.5 eV of the Fermi level it is lowest (0.25) at −0.95 eV.", "The remaining notes are on the crystal's structure and ground state.", "The magnetic order is undecided, since the lowest states are too close to rank with confidence. DFT often gives a metal weak moments that the real one lacks, so this one's may not be real."]}, "run_times": {"this_property": ["Our DFT code, r²SCAN single point with density of states (8 atoms, 352 k-points, 2,520-point k-mesh for the density of states, spin-polarised): 38 s on 16 vCPUs (AMD EPYC)."]}}